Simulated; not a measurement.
{"formula": "Sc6FeGa2", "space_group": "P-62m", "property": "relaxed structure and formation energy", "method": {"name": "r²SCAN", "program": "dft", "known_error": "On magnetic metals in our tests, it missed measured formation enthalpies by 0.08 eV per atom and volumes by 2% on average. Its competing phases and elements may have used any of our builds. Put on one zero, their energies agreed within 0.13 meV per atom in nine of ten, but about one magnetic run in fifty ended in another state."}, "notes": ["A learned potential took the relaxation's first steps, and DFT finished it. No distortion of lower symmetry was looked for, except any that an order of spins or orbitals brings, so the crystal may be unstable against one.", "The hull is built from a list of measured and predicted phases of these elements, in the same method. Most of those were relaxed by a learned potential and then loosely by DFT, which in a few left the potential's cell as it was.", "In our tests the cohesive energies of 22 transition metals missed by 0.4 eV per atom on average, and a compound carries its elements' errors in proportion.", "The states at the Fermi level are averaged over about 0.1 eV.", "A label such as Sc1 counts that element's sites, in the structure's order.", "The formation energy is relative to hcp Sc (ferromagnetic in r²SCAN, unlike the real metal; the moments lower that metal by about 40 meV per Sc atom), ferromagnetic bcc Fe and α-Ga.", "Our list of phases has no other structure of this formula, so none was compared.", "r²SCAN puts the magnetic metals Cr, Fe and Co too low in energy beside many of their compounds, so one that has been made can seem unstable, most of all where that element is among its competing phases. In our tests, the formation energies of CoSb, Co₂P, Zr₂Co, HfCo₂, FeGe, FeSi and Cr₃Si lay about 0.1 to 0.2 eV per atom above measured ones, but those of Pt's alloys with Cr or Fe (CrPt₃, FePt, FePt₃ and Fe₃Pt) lay about as far below.", "r²SCAN can give a metal moments that are too large, or that the real one lacks, and can choose the wrong order."], "values": {"formation_energy_eV_per_atom": -0.35, "energy_above_hull_meV_per_atom": 40, "cohesive_energy_eV_per_atom": 4.18, "band_gap_eV": 0.0, "states_at_fermi_level_per_eV_per_atom": 0.58, "unenhanced_sommerfeld_coefficient_mJ_per_K2_per_mol_of_atoms": 1.36, "density_g_per_cm3": 4.16, "volume_Å3_per_atom": 20.61, "magnetic_order": "ferrimagnetic", "kind_of_order_is_decided_in_this_method": true, "net_moment_μB_per_formula_unit": 0.84, "dimensions_of_bonding": 3, "is_polar": false, "nearest_neighbours_Å": {"Sc–Fe": 2.62, "Sc–Ga": 2.96}, "neighbours": {"Sc1": "4 Ga at 2.96 Å, 1 Fe at 3.10 Å and 8 Sc (6 at 3.25 and 2 at 3.61 Å)", "Sc2": "2 Fe at 2.62 Å (87° apart), 2 Ga at 2.96 Å and 10 Sc (6 at 3.25, 2 at 3.28 and 2 at 3.61 Å)", "Fe": "9 Sc (6 at 2.62 and 3 at 3.10 Å)", "Ga": "9 Sc at 2.96 Å"}, "shortest_distances_of_other_pairs_Å": {"Fe–Fe": 3.61, "Ga–Ga": 3.61}, "lowest_mixture_of_other_formulas": [{"formula": "Sc2Ga", "space_group": "P6_3/mmc", "share_of_atoms": 0.667, "formation_energy_eV_per_atom": -0.543, "structure_is_by_analogy": true}, {"formula": "ScFe2", "space_group": "Fd-3m", "share_of_atoms": 0.167, "formation_energy_eV_per_atom": -0.164, "structure_is_from": "the Materials Project"}, {"formula": "Sc", "share_of_atoms": 0.167}], "energy_above_that_mixture_meV_per_atom": 40}, "structure": {"cell": {"a": 7.707, "c": 3.607}, "sites": [["Sc", "3f", 0.4027, 0, 0], ["Sc", "3g", 0.7542, 0, 0.5], ["Fe", "1a", 0, 0, 0], ["Ga", "2d", "1/3", "2/3", 0.5]], "relaxed_in": "r²SCAN", "before_relaxation": {"source": "a calculated one from the Alexandria database", "space_group": "P-62m", "cell": {"a": 7.724, "c": 3.549}, "sites": [["Sc", "3f", 0.3936, 0, 0], ["Sc", "3g", 0.7548, 0, 0.5], ["Fe", "1a", 0, 0, 0], ["Ga", "2d", "1/3", "2/3", 0.5]]}}, "notes_on_the_results": {"notes": ["The relaxed crystal is itself among the listed phases, one from Alexandria."]}, "run_times": {"relaxation_and_ground_state": ["The learned potential PET-OMat, first guess at the structure, which DFT may not use (9 atoms): 7 s on 4 vCPUs (AMD EPYC).", "r²SCAN single point, 9 runs (9 atoms): from 12 s (275 k-points, light settings) to 62 s (686 k-points, spin-polarised) on 4 vCPUs (AMD EPYC), summing to 5.2 min.", "r²SCAN single point, 11 runs (spin-polarised): from 21 s (18 atoms, 150 k-points, light settings) to 3.2 min (36 atoms, 144 k-points, light settings) on 16 vCPUs (AMD EPYC), summing to 12 min.", "r²SCAN relaxation, 2 runs (spin-polarised, 5 steps): 21 s (9 atoms, 275 k-points) and 44 s (18 atoms, 112 k-points) on 16 vCPUs (AMD EPYC).", "r²SCAN single point, 4 runs (9 atoms, spin-polarised, light settings): from 4.0 min (275 k-points) to 7.7 min (432 k-points) on 4 vCPUs (AMD EPYC), summing to 23 min.", "r²SCAN single point with band energies (9 atoms, 686 k-points, bands at 132 k-points, spin-polarised): 30 s on 16 vCPUs (AMD EPYC).", "Together these used 5.6 vCPU-hours."]}}